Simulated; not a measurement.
{"formula": "Ni4Cu3Zn2", "space_group": "C2/m", "property": "plasma frequency and Fermi velocity", "method": {"name": "r²SCAN", "program": "The DFT code and BoltzTraP2 26.3.1", "known_error": "In our tests on 28 metals, its plasma frequencies missed the measured ones by 13% in the median and were mostly too high, most of all in the magnets Fe and FeSn, at 1.7 and 2.6 times the measured."}, "notes": ["BoltzTraP2 interpolated the bands from 4450 irreducible k-points. The sums over the Fermi surface are at 300 K, without spin–orbit coupling. The plasma frequency is Drude's, unscreened. All electrons are taken to have one mean free path λ, which isn't calculated. Correlations that make electrons heavier are left out."], "values": {"plasma_frequency_eV": 5.17, "rms_fermi_velocity_1e5_m_per_s": 4.83, "resistivity_times_mean_free_path_1e-16_ohm_m2": 10.0, "lowest_plasma_frequency_eV": 4.69, "highest_plasma_frequency_eV": 5.99, "resistivity_times_mean_free_path_along_best_axis_1e-16_ohm_m2": 7.98, "resistivity_times_mean_free_path_along_worst_axis_1e-16_ohm_m2": 12.7}, "structure": {"cell": {"a": 7.845, "b": 3.602, "c": 7.492, "beta": 107.16}, "sites": [["Ni", "4i", 0.001, 0, 0.3357], ["Ni", "4i", 0.335, 0, 0.1131], ["Cu", "2a", 0, 0, 0], ["Cu", "4i", 0.3361, 0, 0.4447], ["Zn", "4i", 0.3321, 0, 0.7802]], "relaxed_in": "r²SCAN", "starting_structure": "a calculated one from the Alexandria database"}, "ground_state": {"method": "r²SCAN", "program": "dft", "energy_above_hull_meV_per_atom": 34, "magnetic_order": "none"}, "notes_on_the_results": {"notes": ["The plasma frequency is 5.99 eV at 14° from [10−1], 4.73 at 17° from [101] and 4.69 along b, with a root mean square of 5.17. On their own k-mesh, these sums have 0.49 states per eV and atom at the Fermi level.", "The resistivity times λ is 7.98 × 10⁻¹⁶ Ω m² along [10−1], 10.5 at 3° from [101] and 12.7 along b, with a harmonic mean of 10.0."]}, "run_times": {"this_property": ["r²SCAN single point with band energies, 12 runs (9 atoms, 480 k-points): from 12 s (bands at 209 k-points) to 24 s (bands at 573 k-points) on 16 vCPUs (AMD EPYC), summing to 3.5 min.", "BoltzTraP2, band interpolation and Boltzmann transport, 3 runs (9 atoms, 7 bands): from 10 s (209 irreducible k-points) to 19 s (1,566 irreducible k-points) on 4 vCPUs (AMD EPYC), summing to 40 s.", "BoltzTraP2, band interpolation and Boltzmann transport (9 atoms, 7 bands, 4,450 irreducible k-points): 60 s on 32 vCPUs (AMD EPYC).", "Together these used 90 vCPU-minutes."]}}